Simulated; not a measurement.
{"formula": "HgCr2S4", "space_group": "Fd-3m", "property": "the electronic and static permittivities, Born charges and optical vibrations at Γ", "method": {"name": "the dielectric response, starting from the crystal as relaxed in B3LYP", "program": "our DFT code", "as_run": ["Our DFT code calculated the response to a field and the vibrations at Γ by perturbation theory in B3LYP, for the relaxed crystal, in its magnetic order. The force constants come from a coarser k-mesh than usual, on which soft polar vibrations come out too soft."], "in_general": "Perturbation theory gives the electronic permittivity and, except in most magnets, the Born charges. Where it can't take the ground state's functional, another stands in. Harmonic vibrations give the ions' part. Against measurements, r²SCAN's electronic permittivity was typically 5% off (HSE06's 2%), at worst 31% high or 66% low, and the top frequency 3%. Across 120 crystals, r²SCAN's static permittivity was typically 4% off below 20, and 21% above. Our DFT code gives the electrons' response and force constants. A repeat uses VASP. Our own scripts take slopes where runs give only forces or Berry phases, impose symmetry and sum rules, find the modes, and apply Gonze and Lee's formulas."}, "notes": ["Our DFT code calculated the response to a field and the vibrations at Γ by perturbation theory in B3LYP, for the relaxed crystal, in its magnetic order. The force constants come from a coarser k-mesh than usual, on which soft polar vibrations come out too soft."], "caution": "Some of these results are doubtful; see the notes after them.", "values": {"electronic_permittivity": null, "static_permittivity": null, "refractive_index": null, "birefringence": null, "lowest_optical_vibration_at_Γ_in_cm⁻¹": null, "highest_vibration_at_Γ_without_the_longitudinal_shift_in_cm⁻¹": null, "highest_vibration_at_Γ_with_the_longitudinal_shift_in_cm⁻¹": null}, "structure": {"origin_choice": 2, "cell": {"a": 10.45}, "sites": [["Hg", "8a", 0.125, 0.125, 0.125], ["Cr", "16d", 0.5, 0.5, 0.5], ["S", "32e", 0.2662, 0.2662, 0.2662]], "relaxed_in": "B3LYP", "starting_structure": "a calculated one from the Materials Project"}, "notes_on_the_results": {"notes": ["This tool's values are printed only as calculated, and are too unsure to count as results. The response to a field didn't converge with the k-points of our usual mesh, nor with those of a finer one.", "Electronic permittivity ε∞, with the ions held: 8.59. Well below the gap and above the vibrations, the mean gives a refractive index of 2.932.", "Born charges in e, as means over directions: Hg +2.85, Cr +2.45 (principal values +1.73, +1.73 and +3.88), S −1.94.", "Static permittivity, with the ions free and the cell held: 13.4. Of the 4.84 that the ions add to the mean, 2.04 comes from the vibration at 73 cm⁻¹ (kinetic energy 48% Hg, 26% Cr and 26% S), 1.85 from that at 302 cm⁻¹ (51% S and 49% Cr) and 0.59 from that at 346 cm⁻¹ (60% S and 40% Cr). The polar vibrations' mean frequency, weighted by what each adds and taken over inverse squares, is 108 cm⁻¹.", "Optical vibrations at Γ, without the longitudinal shift, in cm⁻¹: 64 (×3), 73* (×3), 134 (×3), 204 (×2), 226 (×3), 229* (×3), 246 (×2), 258 (×3), 278 (×2), 281 (×3), 297, 302* (×3), 319 (×3), 346* (×3), 363, 372. Those marked * are infrared-active. The lowest one's kinetic energy is 97% Hg, and the highest one's 100% S. With the field that a long polar wave brings, the polar vibrations reach 368 cm⁻¹ at most, so the highest frequency is still the 372 of one that isn't polar."], "on_the_method": {"caveats": ["This tool's values are printed only as calculated, and are too unsure to count as results."]}}, "run_times": {"this_calculation": ["Our DFT code, B3LYP DFPT Γ-point phonons with their ground state (14 atoms, 16 k-points, spin-polarised): 3.7 min on 32 vCPUs (AMD EPYC).", "Our DFT code, B3LYP single point (14 atoms, 3×3×3 k-mesh, spin-polarised): 15 s on 16 vCPUs (AMD EPYC).", "Our DFT code, B3LYP DFPT permittivity and Born charges with their ground state, 2 runs (14 atoms, spin-polarised): 1.9 min (3×3×3 k-mesh) and 6.2 min (5×5×5 k-mesh) on 32 vCPUs (AMD EPYC).", "Together these used 6.3 vCPU-hours."]}}